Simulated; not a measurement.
{"series": "on bare anatase TiO₂(101): HfCl₄ loses one Cl after another, the first as it arrives from the gas", "what_changes": "the number of ligands already lost", "about": "These values are gathered from the members' own records, and the series may have further members that aren't given here. A pair of members is compared in the methods that have both. The methods disagree on it if two put it in opposite orders, each by more than any stated margin, and it's otherwise too close to tell if one is within that margin. Signs are counted likewise. A percentage is null where the mean size is within the margin. Agreement between methods doesn't show that they're right.", "quantities": [{"quantity": "the barrier from the lowest earlier minimum on the surface to the saddle, in eV", "methods_and_checks": [{"for": ["0"], "about": "Plane-wave PAW DFT on slabs in the DFT code, with no zero-point terms. A learned potential proposed the structures, r²SCAN+rVV10 converged them, and any other method is a single point on those. This sort of step missed our check against measurements. Against 2 measured activation energies of water's and methanol's sticking on Si(001), with zero-point terms added, r²SCAN+rVV10 was off by 0.45 eV on average (123% of their mean size), and too low in each. On the same structures the error was 0.27 eV (74%) in HSE06-D3(BJ), 0.33 eV (92%) in rev-vdW-DF2, 0.15 eV (40%) in RPBE. An apparent activation energy of sticking is only a rough measure of the saddle's energy from the gas. No precursor was checked. RPBE has no dispersion term, so can put a state that dispersion binds, as it does a large adsorbed molecule, far too high. The methods' agreement is therefore also counted without it."}, {"for": ["1"], "about": "Plane-wave PAW DFT on slabs in the DFT code, with no zero-point terms. A learned potential proposed the structures, r²SCAN+rVV10 converged them, and any other method is a single point on those. This sort of step hasn't been checked against measurements. Where 17 of our saddles' energies from the gas were set against experiments, mostly for small molecules on silicon and metals, r²SCAN+rVV10 was off by 0.38 eV on average (70% of their mean size), and too low in 16. On the same structures the error was 0.30 eV (55%) in rev-vdW-DF2, 0.28 eV (51%) in RPBE. RPBE has no dispersion term, so can put a state that dispersion binds, as it does a large adsorbed molecule, far too high. The methods' agreement is therefore also counted without it."}], "members": [{"member": "0", "note": "Its own record lists a doubt.", "r²SCAN+rVV10": 1.01, "HSE06-D3(BJ)": 1.03, "rev-vdW-DF2": 0.84, "RPBE": 0.37, "ωB97M-V": 1.04}, {"member": "1", "r²SCAN+rVV10": 0.09, "HSE06-D3(BJ)": 0.08, "rev-vdW-DF2": 0.12, "RPBE": 0.23, "ωB97M-V": 0.11}], "agreement": {"margin": 0.03, "all methods but RPBE": {"on_each_member's_sign": {"agree": 2, "disagree": 0}, "on_each_pair's_order": {"agree": 1, "disagree": 0}}, "all methods": {"on_each_member's_sign": {"agree": 2, "disagree": 0}, "on_each_pair's_order": {"agree": 1, "disagree": 0}}, "HSE06-D3(BJ) against r²SCAN+rVV10": {"on_each_member's_sign": {"agree": 2, "disagree": 0}, "on_each_pair's_order": {"agree": 1, "disagree": 0}, "mean_difference": 0.005, "mean_absolute_difference_as_percent_of_the_mean_size": 2.7, "mean_absolute_difference_in_changes_between_members_as_percent_of_their_mean_size": 3.3}, "rev-vdW-DF2 against r²SCAN+rVV10": {"on_each_member's_sign": {"agree": 2, "disagree": 0}, "on_each_pair's_order": {"agree": 1, "disagree": 0}, "mean_difference": -0.07, "mean_absolute_difference_as_percent_of_the_mean_size": 18.2, "mean_absolute_difference_in_changes_between_members_as_percent_of_their_mean_size": 21.7}, "ωB97M-V against r²SCAN+rVV10": {"on_each_member's_sign": {"agree": 2, "disagree": 0}, "on_each_pair's_order": {"agree": 1, "disagree": 0}, "mean_difference": 0.025, "mean_absolute_difference_as_percent_of_the_mean_size": 4.5, "mean_absolute_difference_in_changes_between_members_as_percent_of_their_mean_size": 1.1}, "RPBE against r²SCAN+rVV10": {"on_each_member's_sign": {"agree": 2, "disagree": 0}, "on_each_pair's_order": {"agree": 1, "disagree": 0}, "mean_difference": -0.25, "mean_absolute_difference_as_percent_of_the_mean_size": 70.9, "mean_absolute_difference_in_changes_between_members_as_percent_of_their_mean_size": 84.8}}}, {"quantity": "the largest rise on the whole way from the reactants to the products, any desorption included, in eV", "methods_and_checks": [{"for": ["0"], "about": "Plane-wave PAW DFT on slabs in the DFT code, with no zero-point terms. A learned potential proposed the structures, r²SCAN+rVV10 converged them, and any other method is a single point on those. This sort of step missed our check against measurements. Against 2 measured activation energies of water's and methanol's sticking on Si(001), with zero-point terms added, r²SCAN+rVV10 was off by 0.45 eV on average (123% of their mean size), and too low in each. On the same structures the error was 0.27 eV (74%) in HSE06-D3(BJ), 0.33 eV (92%) in rev-vdW-DF2, 0.15 eV (40%) in RPBE. An apparent activation energy of sticking is only a rough measure of the saddle's energy from the gas. No precursor was checked. RPBE has no dispersion term, so can put a state that dispersion binds, as it does a large adsorbed molecule, far too high. The methods' agreement is therefore also counted without it."}, {"for": ["1"], "about": "Plane-wave PAW DFT on slabs in the DFT code, with no zero-point terms. A learned potential proposed the structures, r²SCAN+rVV10 converged them, and any other method is a single point on those. This sort of step hasn't been checked against measurements. Where 17 of our saddles' energies from the gas were set against experiments, mostly for small molecules on silicon and metals, r²SCAN+rVV10 was off by 0.38 eV on average (70% of their mean size), and too low in 16. On the same structures the error was 0.30 eV (55%) in rev-vdW-DF2, 0.28 eV (51%) in RPBE. RPBE has no dispersion term, so can put a state that dispersion binds, as it does a large adsorbed molecule, far too high. The methods' agreement is therefore also counted without it."}], "members": [{"member": "0", "note": "Its own record lists a doubt.", "r²SCAN+rVV10": 1.01, "HSE06-D3(BJ)": 1.03, "rev-vdW-DF2": 0.84, "RPBE": 0.37, "ωB97M-V": 1.04}, {"member": "1", "r²SCAN+rVV10": 0.09, "HSE06-D3(BJ)": 0.08, "rev-vdW-DF2": 0.12, "RPBE": 0.23, "ωB97M-V": 0.11}], "agreement": {"margin": 0.03, "all methods but RPBE": {"on_each_member's_sign": {"agree": 2, "disagree": 0}, "on_each_pair's_order": {"agree": 1, "disagree": 0}}, "all methods": {"on_each_member's_sign": {"agree": 2, "disagree": 0}, "on_each_pair's_order": {"agree": 1, "disagree": 0}}, "HSE06-D3(BJ) against r²SCAN+rVV10": {"on_each_member's_sign": {"agree": 2, "disagree": 0}, "on_each_pair's_order": {"agree": 1, "disagree": 0}, "mean_difference": 0.005, "mean_absolute_difference_as_percent_of_the_mean_size": 2.7, "mean_absolute_difference_in_changes_between_members_as_percent_of_their_mean_size": 3.3}, "rev-vdW-DF2 against r²SCAN+rVV10": {"on_each_member's_sign": {"agree": 2, "disagree": 0}, "on_each_pair's_order": {"agree": 1, "disagree": 0}, "mean_difference": -0.07, "mean_absolute_difference_as_percent_of_the_mean_size": 18.2, "mean_absolute_difference_in_changes_between_members_as_percent_of_their_mean_size": 21.7}, "ωB97M-V against r²SCAN+rVV10": {"on_each_member's_sign": {"agree": 2, "disagree": 0}, "on_each_pair's_order": {"agree": 1, "disagree": 0}, "mean_difference": 0.025, "mean_absolute_difference_as_percent_of_the_mean_size": 4.5, "mean_absolute_difference_in_changes_between_members_as_percent_of_their_mean_size": 1.1}, "RPBE against r²SCAN+rVV10": {"on_each_member's_sign": {"agree": 2, "disagree": 0}, "on_each_pair's_order": {"agree": 1, "disagree": 0}, "mean_difference": -0.25, "mean_absolute_difference_as_percent_of_the_mean_size": 70.9, "mean_absolute_difference_in_changes_between_members_as_percent_of_their_mean_size": 84.8}}}, {"quantity": "the reaction energy, in eV", "methods_and_checks": [{"for": ["0"], "about": "Plane-wave PAW DFT on slabs in the DFT code, with no zero-point terms. A learned potential proposed the structures, r²SCAN+rVV10 converged them, and any other method is a single point on those. This sort of step missed our check against measurements. Against 2 measured activation energies of water's and methanol's sticking on Si(001), with zero-point terms added, r²SCAN+rVV10 was off by 0.45 eV on average (123% of their mean size), and too low in each. On the same structures the error was 0.27 eV (74%) in HSE06-D3(BJ), 0.33 eV (92%) in rev-vdW-DF2, 0.15 eV (40%) in RPBE. An apparent activation energy of sticking is only a rough measure of the saddle's energy from the gas. No precursor was checked. RPBE has no dispersion term, so can put a state that dispersion binds, as it does a large adsorbed molecule, far too high. The methods' agreement is therefore also counted without it."}, {"for": ["1"], "about": "Plane-wave PAW DFT on slabs in the DFT code, with no zero-point terms. A learned potential proposed the structures, r²SCAN+rVV10 converged them, and any other method is a single point on those. This sort of step hasn't been checked against measurements. Where 17 of our saddles' energies from the gas were set against experiments, mostly for small molecules on silicon and metals, r²SCAN+rVV10 was off by 0.38 eV on average (70% of their mean size), and too low in 16. On the same structures the error was 0.30 eV (55%) in rev-vdW-DF2, 0.28 eV (51%) in RPBE. RPBE has no dispersion term, so can put a state that dispersion binds, as it does a large adsorbed molecule, far too high. The methods' agreement is therefore also counted without it."}], "members": [{"member": "0", "note": "Its own record lists a doubt. In RPBE another of its products lies lower.", "r²SCAN+rVV10": -2.17, "HSE06-D3(BJ)": -2.39, "rev-vdW-DF2": -1.69, "RPBE": 0.04, "ωB97M-V": -2.22}, {"member": "1", "r²SCAN+rVV10": -0.13, "HSE06-D3(BJ)": -0.1, "rev-vdW-DF2": -0.13, "RPBE": -0.08, "ωB97M-V": -0.09}], "agreement": {"margin": 0.03, "all methods but RPBE": {"on_each_member's_sign": {"agree": 2, "disagree": 0}, "on_each_pair's_order": {"agree": 1, "disagree": 0}}, "all methods": {"on_each_member's_sign": {"agree": 1, "disagree": 1}, "on_each_pair's_order": {"agree": 0, "disagree": 1}}, "HSE06-D3(BJ) against r²SCAN+rVV10": {"on_each_member's_sign": {"agree": 2, "disagree": 0}, "on_each_pair's_order": {"agree": 1, "disagree": 0}, "mean_difference": -0.095, "mean_absolute_difference_as_percent_of_the_mean_size": 10.9, "mean_absolute_difference_in_changes_between_members_as_percent_of_their_mean_size": 12.3}, "rev-vdW-DF2 against r²SCAN+rVV10": {"on_each_member's_sign": {"agree": 2, "disagree": 0}, "on_each_pair's_order": {"agree": 1, "disagree": 0}, "mean_difference": 0.24, "mean_absolute_difference_as_percent_of_the_mean_size": 20.9, "mean_absolute_difference_in_changes_between_members_as_percent_of_their_mean_size": 23.5}, "ωB97M-V against r²SCAN+rVV10": {"on_each_member's_sign": {"agree": 2, "disagree": 0}, "on_each_pair's_order": {"agree": 1, "disagree": 0}, "mean_difference": -0.005, "mean_absolute_difference_as_percent_of_the_mean_size": 3.9, "mean_absolute_difference_in_changes_between_members_as_percent_of_their_mean_size": 4.4}, "RPBE against r²SCAN+rVV10": {"on_each_member's_sign": {"agree": 1, "disagree": 1}, "on_each_pair's_order": {"agree": 0, "disagree": 1}, "mean_difference": 1.13, "mean_absolute_difference_as_percent_of_the_mean_size": 98.3, "mean_absolute_difference_in_changes_between_members_as_percent_of_their_mean_size": 105.9}}}]}